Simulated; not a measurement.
{"formula": "Co3NiSi4", "space_group": "R3", "property": "plasma frequency and Fermi velocity", "method": {"name": "r²SCAN", "program": "The DFT code and BoltzTraP2 26.3.1", "known_error": "In our tests on 28 metals, its plasma frequencies missed the measured ones by 13% in the median and were mostly too high, most of all in the magnets Fe and FeSn, at 1.7 and 2.6 times the measured."}, "notes": ["BoltzTraP2 interpolated the bands from 452 irreducible k-points. The sums over the Fermi surface are at 300 K, without spin–orbit coupling. The plasma frequency is Drude's, unscreened. All electrons are taken to have one mean free path λ, which isn't calculated. Correlations that make electrons heavier are left out.", "The remaining notes are on the crystal's structure and ground state.", "r²SCAN puts the magnetic metals Cr, Fe and Co too low in energy beside many of their compounds, so one that has been made can seem unstable, most of all where that element is among its competing phases."], "values": {"plasma_frequency_eV": 3.22, "rms_fermi_velocity_1e5_m_per_s": 3.18, "resistivity_times_mean_free_path_1e-16_ohm_m2": 16.0, "lowest_plasma_frequency_eV": 2.52, "highest_plasma_frequency_eV": 3.51, "resistivity_times_mean_free_path_along_best_axis_1e-16_ohm_m2": 13.6, "resistivity_times_mean_free_path_along_worst_axis_1e-16_ohm_m2": 25.1}, "structure": {"cell": {"a": 6.212, "c": 7.64}, "sites": [["Co", "9b", 0.0281, 0.7613, 0], ["Ni", "3a", 0, 0, 0.5308], ["Si", "3a", 0, 0, 0.2251], ["Si", "9b", 0.1017, 0.3962, 0.4363]], "relaxed_in": "r²SCAN", "starting_structure": "a guess, made by putting other elements into another crystal's structure, and relaxing or resizing it with learned potentials"}, "ground_state": {"method": "r²SCAN", "program": "dft", "energy_above_hull_meV_per_atom": 13, "magnetic_order": "none"}, "notes_on_the_results": {"notes": ["The plasma frequency is 3.51 eV in the ab plane and 2.52 along c, with a root mean square of 3.22. On their own k-mesh, these sums have 0.42 states per eV and atom at the Fermi level.", "The resistivity times λ is 13.6 × 10⁻¹⁶ Ω m² in the ab plane and 25.1 along c, with a harmonic mean of 16.0."]}, "run_times": {"this_property": ["r²SCAN single point with band energies (8 atoms, 500 k-points, bands at 148 k-points): 16 s on 4 vCPUs (AMD EPYC).", "r²SCAN single point with band energies, 2 runs (8 atoms, 500 k-points): 13 s (bands at 320 k-points) and 14 s (bands at 452 k-points) on 16 vCPUs (AMD EPYC).", "BoltzTraP2, band interpolation and Boltzmann transport, 2 runs (8 atoms): 3 s (2 bands, 148 irreducible k-points) and 3 s (3 bands, 452 irreducible k-points) on 4 vCPUs (AMD EPYC).", "Together these used 8.7 vCPU-minutes."]}}